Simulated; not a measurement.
{"formula": "Lu2Ge2O7", "space_group": "P-1", "property": "point defect", "of": {"defect": "Zr on Lu's site", "site": ["Lu", "2i", 0.2447, 0.8444, 0.8366]}, "method": {"name": "HSE06 supercell at one k-point, with the atoms held where r²SCAN left them after a search in PBEsol, and corrected for its size", "program": "VASP 6.6.1, with our DFT code for the band gap and the permittivities, and pydefect 0.10.1 for the correction"}, "notes": ["Where Zr has a partly filled d or f shell, its levels are less sure, since its structures and spins come from semilocal functionals, and a hybrid too can misplace such a shell.", "Each charge's spin was chosen at a k-point that splits degenerate levels, and in PBEsol unless another came close there, so a higher one may be the true one. Only the nearest neighbours are listed, so longer bonds may be left out.", "The remaining notes are on the crystal's structure and ground state.", "The gap in r²SCAN is typically 20 to 30% too narrow, by our tests."], "caution": "Some of these results are doubtful; see the notes after them.", "structure": {"cell": {"a": 6.583, "b": 6.795, "c": 6.824, "alpha": 83.87, "beta": 63.16, "gamma": 82.19}, "sites": [["Lu", "2i", 0.2313, 0.4462, 0.2434], ["Lu", "2i", 0.2447, 0.8444, 0.8366], ["Ge", "2i", 0.2302, 0.9387, 0.3514], ["Ge", "2i", 0.298, 0.3336, 0.7299], ["O", "2i", 0.0385, 0.9008, 0.6403], ["O", "2i", 0.1369, 0.1613, 0.9271], ["O", "2i", 0.1435, 0.4632, 0.5959], ["O", "2i", 0.2555, 0.7657, 0.1692], ["O", "2i", 0.3516, 0.5114, 0.87], ["O", "2i", 0.3921, 0.1442, 0.2453], ["O", "2i", 0.4481, 0.7937, 0.4518]], "relaxed_in": "r²SCAN", "starting_structure": "a calculated one from the Open Quantum Materials Database"}, "values": {"host_band_gap_eV": 5.3, "stable_charges": null, "transition_levels": [{"charges": "+1/-3", "above_valence_band_eV": null, "below_conduction_band_eV": null}]}, "ground_state": {"method": "r²SCAN", "program": "our DFT code", "energy_above_hull_meV_per_atom": 46, "magnetic_order": "none"}, "notes_on_the_results": {"notes": ["Charges from +1 to −3 were calculated, in a supercell of 88 atoms whose images lie 9.9 Å apart. There, at one mean-value k-point, away from Γ, VASP relaxed 20 defect structures with PBEsol, and then, with r²SCAN, the best at each charge that the defect held. A relaxation stops, often at its first step in the second functional, once it is predicted to gain under 4 meV more in the first or 8 meV in the second, and that gain is counted. One that runs out of steps may have up to 50 meV left. The size correction (after Kumagai and Oba) uses a static permittivity of 11.0 to 14.9 by axis. Of two sites it is on the one that is lowest at a charge of +1, by 0.34 eV in PBEsol. Its other charges were started only there, and on another site its levels may differ.", "VASP then ran HSE06 on six of the defect's structures and on the perfect cell, with the atoms held. Those are the states that were stable in r²SCAN or might become so, with any other spin that lay lowest in PBEsol but that neither of the two could hold, and the hybrid hasn't tested any other charge. The valence-band top is the perfect cell's highest level, moved by r²SCAN's step from its k-point to the true top, and the gap of 5.3 eV is HSE06's by our DFT code.", "As the Fermi level rises through the gap, the defect's charge seems to go from +1 to −3. (+1/−3) isn't settled: at a charge of 0, the study in r²SCAN, with self-interaction taken out, traps its electron, and the hybrid binds it less than that study does, and by under 0.6 eV if at all, on a structure from that study. Whatever that state's energy, the charges +1 and −1 cross 4.95 eV above the valence-band top and 0.35 eV below the conduction-band bottom, so the donor level is at least that deep. The charge of −3 may not be stable at all, since the state at a charge of 0 may lie lower.", "Counting from the valence-band top, the study from r²SCAN's energies, in the same gap, has (+1/0) at 4.67 eV; (0/−3) at 4.85 eV. That study's energy at a charge of 0 isn't plain r²SCAN's, whose self-interaction tends to spread a carrier. The trapped electron's energy is taken from its orbital, as calculated in the same structure without that carrier. Not all of that study's levels are settled.", "At a charge of +1, it has 7 O at 2.10 to 2.30 Å, where Lu had 7 O at 2.21 to 2.39 Å. At a charge of −3, it has 7 O at 1.95 to 2.32 Å, where Lu had 7 O at 2.21 to 2.39 Å, and lies 0.3 Å off the site.", "With self-interaction taken out, the study in r²SCAN traps an electron 0.63 eV from the conduction-band bottom, at a charge of 0. Methods can differ by half an eV or more on such a carrier, even on one structure.", "These further numbers aren't settled. A state at a charge of 0 isn't counted, since a carrier is bound less than in r²SCAN with its self-interaction taken out. If it is counted, then by HSE06's own states, at +1, 0, −1, −2 and −3, (+1/−3) lies 0.37 eV below the conduction-band bottom, and the metastable (+1/0) lies 0.25 eV below the conduction-band bottom.", "HSE06 often makes so wide a gap too narrow, by a few tenths of an eV or, in the widest, by over 2 eV, so levels may lie further from one edge or both than is given, and one just inside the true gap may be missed.", "The remaining notes are on the crystal's structure and ground state.", "The crystal's relaxation began in space group P1 with 22 atoms in the primitive cell, and ended within 0.03 Å of the higher symmetry of space group P-1.", "The crystal lies 46 meV per atom above another structure of this formula, one built by analogy with a form of Ho₂Ge₂O₇, in space group Fd-3m.", "Another structure of this formula, a measured one (COD 1563634) in space group P4_12_12, lies 28 meV per atom below the crystal."], "on_the_method": {"known_error": "Twenty donors' levels were 0.13 eV from measured ones on average, but the eight deeper than 0.1 eV were 0.3 off and the worst 1.2."}}, "run_times": {"this_property": ["Our DFT code, r²SCAN single point (22 atoms, 36 k-points): 20 s on 4 vCPUs (AMD EPYC).", "Our DFT code, r²SCAN single point (22 atoms, 180 k-points): 25 s on 16 vCPUs (AMD EPYC).", "Our DFT code, HSE06 single point with band energies (22 atoms, 3×3×3 k-mesh, bands at 1 k-point): 1.9 min on 16 vCPUs (AMD EPYC).", "Our DFT code, r²SCAN single point with band energies (22 atoms, 80 k-points, bands at 4 k-points): 16 s on 16 vCPUs (AMD EPYC).", "Our DFT code, r²SCAN DFPT Γ-point phonons, permittivity and Born charges with their ground state (22 atoms, 36 k-points, further k-points of its own for the field's response): 54 s on 16 vCPUs (AMD EPYC).", "pydefect, finite-size charge corrections, 32 runs: 1 to 3 s each on 4 vCPUs, summing to 70 s.", "Its runs, timed or not, include those on the perfect crystal, and the semilocal search for the defect's structures."]}}